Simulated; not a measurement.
{"formula": "CoPdPt3", "space_group": "C2/m", "property": "magnetic ground state among collinear orders", "method": {"name": "r²SCAN", "program": "dft", "known_error": "On metals of V to Ni other than oxides and halides in our tests, it told rightly whether a magnet has a net moment or is an antiferromagnet in 82 of 96, made strong magnets' net moments 14% too large on average, and gave moments to 13 of 22 that have no magnetic order. Its competing phases and elements may have used any of our builds. Put on one zero, their energies agreed within 0.13 meV per atom in nine of ten, but about one magnetic run in fifty ended in another state."}, "notes": ["The moments are spins alone, and a site's is that within a sphere whose radius is about 0.4 of its atom's shortest bond.", "A label such as Pt2 counts that element's sites, in the structure's order.", "The values with spin–orbit coupling rest on a further run, with no atom moved and the spins started along c. All the others leave it out.", "r²SCAN puts the magnetic metals Cr, Fe and Co too low in energy beside many of their compounds, so one that has been made can seem unstable, most of all where that element is among its competing phases.", "Plain r²SCAN's moments in the antiferromagnetic metals that we tested were about right where the measured ones are large, but 1 to 2 μB too high where those are about 2 μB or less. Plain r²SCAN also gives moments, small or large, to many metals that have no magnetic order."], "caution": "Some of these results are doubtful; see the notes after them.", "values": {"magnetic_order": "antiferromagnetic", "kind_of_order_is_decided_in_this_method": false, "net_moment_μB_per_formula_unit": 0.0, "site_moments_μB": {"Co": [2.29, -2.29], "Pd": [0.12, -0.12], "Pt2": [0.15, -0.15], "Pt3": [0.2, -0.2]}, "with_spin_orbit": {"sizes_of_spin_moments_μB": {"Co": 2.27, "Pt": {"from": 0.01, "to": 0.18}}}, "without_it_on_the_same_k_points": {"sizes_of_spin_moments_μB": {"Co": 2.29, "Pt": {"from": 0.01, "to": 0.2}}}, "list_of_orders": [{"order": "parallel spins", "energy_meV_per_magnetic_atom": 0}, {"order": "the ground state's order (spins opposed in none of the Co–Co pairs at 2.73 Å, none at 3.83 Å, none at 5.46 Å, all at 5.49 Å and none at 6.22 Å)", "energy_meV_per_magnetic_atom": 1.7}, {"order": "spins opposed in none of the Co–Co pairs at 2.73 Å, none at 3.83 Å, none at 5.46 Å, all at 5.49 Å and all at 6.22 Å", "energy_meV_per_magnetic_atom": 9.0}, {"order": "spins opposed in none of the Co–Co pairs at 2.73 Å, none at 3.83 Å, none at 5.46 Å, none at 5.49 Å and all at 6.22 Å", "energy_meV_per_magnetic_atom": 13.8}, {"order": "spins opposed in all of the Co–Co pairs at 2.73 Å, all at 3.83 Å, none at 5.46 Å, none at 5.49 Å and half at 6.22 Å", "energy_meV_per_magnetic_atom": 81}]}, "structure": {"cell": {"a": 19.565, "b": 2.738, "c": 5.508, "beta": 98.59}, "sites": [["Co", "4i", 0.0987, 0, 0.0492], ["Pd", "4i", 0.3034, 0, 0.6546], ["Pt", "4i", 0.1002, 0, 0.5569], ["Pt", "4i", 0.3014, 0, 0.144], ["Pt", "4i", 0.4982, 0, 0.758]], "relaxed_in": "r²SCAN", "starting_structure": "a calculated one from the Alexandria database"}, "ground_state": {"method": "r²SCAN", "program": "dft", "energy_above_hull_meV_per_atom": 33}, "notes_on_the_results": {"notes": ["By their coarse meshes of k-points, the list's energies can be several meV off.", "The magnetic order is undecided, since the lowest states are too close to rank with confidence. One of them has a net moment of 3.3 μB per formula unit, and the values are for another. Spins are parallel out to 5.48 Å, and opposed in all of the Co–Co pairs at 5.51 Å and in all at 6.15 Å. The spins form alternating (001) layers, 5.4 Å apart.", "This is the lowest state found from 16 collinear starts. The list's distances and energies, per Co, are from rougher runs with fewer k-points, on the structure relaxed from parallel spins. With the two compared states relaxed and with the full k-points, this state lies 0.9 meV per Co below parallel spins. The list leaves out further states, from +27 up."]}}